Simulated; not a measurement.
{"formula": "NaMn(CN)3", "space_group": "R-3", "property": "magnetocrystalline anisotropy and orbital moments", "method": {"name": "r²SCAN with spin–orbit coupling, in the projected form, by second variation", "program": "dft", "known_error": "Our tests hardly cover such a crystal, and so don't give its error. r²SCAN has no unique form for spins that can tilt. On 60 random magnets with small cells, in the DFT code but with older PAW data and coarser k-meshes, the spin–orbit part in its multicollinear form, which we trust less, differed from the projected form's by a median of 21%, and had the other sign for 6. In the projected form, second variation came within 10% of self-consistent runs for 56 of the 58 of those that had both."}, "notes": ["These values belong to the calculated collinear order, which may well not be the real one, and another order would have others.", "The anisotropy is for 0 K, and includes the dipolar energy. We haven't tested the orbital moments against measurements.", "The remaining notes are on the crystal's structure and ground state.", "r²SCAN can choose the wrong magnetic order, or give one to a crystal that really has none."], "caution": "Some of these results are doubtful; see the notes after them.", "values": {"anisotropy_constant_MJ_per_m3": 0.0087, "anisotropy_energy_meV_per_magnetic_atom": 0.0063, "easy_axis": "[0.87 1 −0.63]", "hard_axis": "[1 0.68 0.13]", "direction_is_clear_of_the_known_error": false, "orbital_moments_μB": {"spins along [0.87 1 −0.63]": {"Mn1": 0.014}, "spins along [−0.41 1 0.07]": {"Mn1": 0.017}}}, "structure": {"cell": {"a": 6.435, "c": 19.469}, "sites": [["Na", "6c", 0, 0, 0.1861], ["Mn", "3a", 0, 0, 0], ["Mn", "3b", 0, 0, 0.5], ["C", "18f", 0.0284, 0.2488, 0.0608], ["N", "18f", 0.0051, 0.2863, 0.437]], "relaxed_in": "r²SCAN", "starting_structure": "a measured one from the Crystallography Open Database"}, "ground_state": {"method": "r²SCAN", "program": "dft", "energy_above_hull_meV_per_atom": 196, "magnetic_order": "antiferromagnetic", "kind_of_order_is_decided_in_this_method": false}, "notes_on_the_results": {"notes": ["In the calculated order, spins are opposed in 2/3 of the Mn1–Mn2 pairs at 4.93 Å and in 2/3 of the Mn1–Mn1 pairs at 6.44 Å. An element's sites are numbered as they come in the structure. The real crystal's pattern can be another.", "These values may be far off, even in sign, since it is an insulator whose Mn has a d orbital of the minority spin that is 76% full.", "Spin–orbit coupling is added to the collinear state by second variation. In r²SCAN the spin moments within atomic spheres are Mn1 ±0.78, Mn2 ±4.14 μB. Without spin–orbit coupling, and on a rough k-mesh, the gap is about 0.5 eV.", "The easiest direction comes out as [0.87 1 −0.63]. Spins along [−0.41 1 0.07] cost 0.0063 meV per magnetic atom more, and along [1 0.68 0.13], the hardest, 0.0506. The barrier between the first two is K = 0.0087 MJ/m³. K is less than semilocal functionals usually miss by in an insulator, so which direction is easier isn't settled. The order has less symmetry than the crystal, and this is for the domain whose spins are reversed by the shortest step along [110] and kept by that along b.", "In meV per magnetic atom, the energy along [−0.41 1 0.07] less that along [0.87 1 −0.63] is made of +0.0070 from spin–orbit coupling in second variation and −0.0007 from the dipolar fields between the atoms (without a sample's shape). Half the change in each element's spin–orbit energy is Na +0.0000, Mn +0.0065, C +0.0003, N +0.0000. That splits what two elements cause together equally between them, and would add up to the first part if second order were exact.", "Orbital moments are means over a site's atoms, projected on orthogonalised (Löwdin) atomic orbitals, in second variation, and positive where parallel to the atom's spin.", "The dipolar part is summed over the spin density of the run without spin–orbit coupling. It leaves out each atom's field on itself, taking an atom to be all the points that lie nearest to it. With touching spheres as the atoms, it would be −0.0003 meV per magnetic atom, in place of −0.0007.", "In its projected form, r²SCAN sees the spin density only along the direction that is being tested, so a tilt of the spins away from that direction has no exchange field.", "The finest k-mesh has 384 points, with a smearing of 0.05 eV. The directions are compared by their free energies at that smearing. The PAW data and the cutoff, of 561 eV, are the defaults of the DFT code.", "The remaining notes are on the crystal's structure and ground state.", "The magnetic order is undecided, since the lowest states are too close to rank with confidence.", "In its magnetic order, a distortion strains the crystal by up to 0.9% and shifts atoms by up to 0.04 Å, which is averaged out in the structure that is given.", "Without a U, the gap in r²SCAN of a compound with moments on an open d shell can be several times too narrow."]}, "run_times": {"this_property": ["r²SCAN single point (32 atoms, 48 k-points, spin-polarised): 36 s on 8 vCPUs (Intel Xeon).", "NumPy and SciPy, dipolar sum over the spin density: 12 s on 8 vCPUs (Intel Xeon).", "r²SCAN single point with force-theorem magnetic anisotropy, continued from the converged state, 2 runs (32 atoms, 48 k-points, spin-polarised): 85 s and 6.8 min (384-point k-mesh for the non-self-consistent bands) on 8 vCPUs (Intel Xeon).", "Together these used 72 vCPU-minutes."]}}